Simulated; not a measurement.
{"series": "Ge on C's site in 3C-SiC, at each charge, as a scatterer of heat", "what_changes": "the charge", "about": "These values are gathered from the members' own records, and the series may have further members that aren't given here. A pair of members is compared in the methods that have both. The methods disagree on it if two put it in opposite orders, each by more than any stated margin, and it's otherwise too close to tell if one is within that margin. Signs are counted likewise. A percentage is null where the mean size is within the margin. Agreement between methods doesn't show that they're right.", "quantities": [{"quantity": "the thermal resistivity that 1e20 defects per cm³ add at 300 K, in m K/kW", "methods_and_checks": ["Each value is from VASP's force constants in that method, our T-matrix for one defect, and phono3py's Boltzmann equation, with our own sum over the three lowest branches. HSE06 and PBEsol take part of their force constants from r²SCAN, so the three aren't independent. Scattering by free carriers is left out, and for dopants that give them the measured added resistivity is typically four times r²SCAN's. For other impurities r²SCAN's is typically off by a factor of 1.6, either way. Both missed our pass mark of 1.5. Defects nearly always lower the conductivity, so the tally of signs says little here."], "members": [{"member": "a charge of +2", "note": "It's rough in r²SCAN, for a reason that its own record gives.", "r²SCAN": 3.82}, {"member": "a charge of 0", "r²SCAN": 2.94, "HSE06": 2.97, "PBEsol": 3.31}]}, {"quantity": "the fall in the conductivity, as a mean over directions, at 300 K with 1e20 defects per cm³, in per cent", "methods_and_checks": ["Each value is from VASP's force constants in that method, our T-matrix for one defect, and phono3py's Boltzmann equation, with our own sum over the three lowest branches. HSE06 and PBEsol take part of their force constants from r²SCAN, so the three aren't independent. Scattering by free carriers is left out, and for dopants that give them the measured added resistivity is typically four times r²SCAN's. For other impurities r²SCAN's is typically off by a factor of 1.6, either way. Both missed our pass mark of 1.5. Defects nearly always lower the conductivity, so the tally of signs says little here."], "members": [{"member": "a charge of +2", "note": "It's rough in r²SCAN, for a reason that its own record gives.", "r²SCAN": 64.6}, {"member": "a charge of 0", "r²SCAN": 58.4, "HSE06": 60.5, "PBEsol": 60.5}]}, {"quantity": "the guest's mean stiffness against being moved alone, as a change in per cent from that of the atom that it replaces", "methods_and_checks": ["Each value is from VASP's force constants in that method, our T-matrix for one defect, and phono3py's Boltzmann equation, with our own sum over the three lowest branches. HSE06 and PBEsol take part of their force constants from r²SCAN, so the three aren't independent. Scattering by free carriers is left out, and for dopants that give them the measured added resistivity is typically four times r²SCAN's. For other impurities r²SCAN's is typically off by a factor of 1.6, either way. Both missed our pass mark of 1.5."], "members": [{"member": "a charge of +2", "note": "It's rough in r²SCAN, for a reason that its own record gives.", "r²SCAN": -21.0}, {"member": "a charge of 0", "r²SCAN": 8.0, "HSE06": 5.0, "PBEsol": 4.0}]}]}